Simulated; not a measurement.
{"material": "amorphous SiO₂/largely crystalline HfO₂ with an oxide layer of 75% Nb and 25% Mo", "family": "dipole layers between amorphous silica and largely crystalline hafnia", "design": {"dopant": "Mo", "codopant": "Nb", "share": 75}, "added_cations_1e14_per_cm2": {"Mo": 1.81, "Nb": 5.44}, "method": "Learned potentials made this structure. NEP89 quenched the two films, and PET-MAD relaxed them, and then, with every mass set to 25 u, melted the middle of the stack at 5000 K, held it at 3200 K for 4.5 ps, cooled it to 1400 K in 9 ps and then to 100 K, and relaxed it. r²SCAN at 500 eV (PAW, Γ point, dipole correction) then relaxed it for up to 12 steps, towards 0.12 eV/Å. Atoms tagged 0 stayed where the potentials put them, and those tagged 2 moved as one body. The undoped stacks' and crystalline oxides' values were calculated beforehand in the DFT code, with the same PAW files. A threshold shift is the vacuum step of a blank, which is the same stack with a layer of HfO₂, less this stack's.", "check_against_measurements": "This method missed its check: for six elements, differences between mean shifts were 0.32 V off, where 0.25 was allowed and predicting no change gives 0.44. That supports a large change's direction, and not its size. The other quantities are unchecked. No measured shift was compared for Mo. No measured shift was compared for Nb.", "limits": "There is no silicon channel, gate metal or fixed charge, and the layer was put at the interface by hand. The potentials have no explicit long-range electrostatics. PET-MAD's energies favour large dipoles more than r²SCAN's do, so it probably exaggerates differences between layers. The slab's free faces can set its gap. The melt's height is fixed by an assumed volume for each oxide, which the added thickness mostly repeats.", "note": "This is one small glass. Its step scatters from glass to glass by 0.6 to 1.2 V, depending on the layer, so only the mean of many is a prediction. A state's shares are as the DFT code divides it among the atoms, and another division would give other shares.", "zero_of_the_shifts": "The blank only adds HfO₂ to HfO₂, which should shift nothing, yet its vacuum step lies 0.26 ± 0.05 V from that of the stack with no layer, for an unknown cause. So the zero of these shifts is unsure by about that much, and those from the blank were mostly more negative than the measured ones. This layer's mean shift is negative from the blank and positive from the stack with no layer, so the calculation doesn't show which way it moves a threshold.", "threshold_shift_of_all_cells_V": {"mean": -0.178, "standard_error": 0.065, "cells": 124, "mean_from_the_stack_with_no_layer": 0.084}, "r2SCAN": {"vacuum_step_hafnia_less_silica_eV": -1.103, "slab_gap_eV": 2.571, "highest_filled_state_shares": {"O": 0.95, "Si": 0.0, "Hf": 0.05, "Nb": 0.0, "Mo": 0.0}, "lowest_empty_state_shares": {"O": 0.4, "Si": 0.01, "Hf": 0.02, "Nb": 0.03, "Mo": 0.53}, "threshold_shift_V": -1.282, "largest_force_left_eV_per_angstrom": 0.094, "dopants": {"Mo": {"effective_coordination_number": 3.98, "oxygen_bond_angstrom": 1.791, "share_of_its_oxygens_on_Si": 0.22, "share_of_its_oxygens_on_Hf": 0.56}, "Nb": {"effective_coordination_number": 5.24, "oxygen_bond_angstrom": 1.959, "share_of_its_oxygens_on_Si": 0.11, "share_of_its_oxygens_on_Hf": 0.79}}, "Si_O_Si_bridges": 45, "oxygens_on_one_Si": 6, "O_O_bonds": 0}, "structure_from_the_learned_potentials": {"cell_angstrom": [10.5, 10.5, 30.0], "elements": "O Si Si Si O O O Si O O O Si Si O Si O Si Si Si O Si O O Si O O O Si Si O O O O O Si O O Si O O Si O O O O Si O O Si O O O O Si O Si O O O Si Si O O Si O O O O O O O O Hf O O Hf O O O O Hf O O Hf Hf O Hf O O O Hf O Hf O O O O O Hf O Hf O O O Hf O O Hf O O Hf Hf O O Hf O O O O Hf Hf O O O O Hf O Hf O O Hf O O O Hf O O O Hf O Hf O O Hf O O O O Nb O O O Nb O O O Nb O O O O Mo Mo O O Nb O O Nb O O O Nb", "tags": "11100011111001000110111001011001110001011000001100101011000001110010000121212211121221122211111221212111221211112122221122111122221211222222112111111111111111111111111111111", "positions_angstrom": [[2.592, 2.197, 13.774], [3.845, 4.735, 11.326], [6.77, 6.914, 9.058], [1.159, 3.825, 5.996], [6.919, 7.622, 6.012], [6.469, 1.469, 6.234], [9.716, 4.288, 9.942], [8.073, 4.266, 10.3], [7.624, 9.443, 13.427], [7.472, 0.29, 11.102], [4.367, 8.973, 11.284], [8.874, 3.632, 6.322], [10.361, 4.846, 8.497], [1.091, 4.106, 14.494], [3.841, 4.795, 5.8], [1.033, 4.197, 7.583], [7.846, 0.888, 6.911], [6.905, 1.168, 9.872], [3.956, 10.158, 10.19], [4.77, 3.497, 5.401], [6.403, 5.178, 12.738], [10.378, 0.61, 10.605], [1.142, 0.202, 12.896], [8.081, 8.376, 6.896], [1.217, 0.791, 8.233], [2.701, 9.016, 18.911], [1.856, 8.238, 7.414], [2.236, 0.596, 14.028], [0.856, 10.373, 9.534], [8.982, 2.022, 6.615], [10.392, 9.069, 8.866], [5.141, 4.298, 12.204], [6.195, 7.553, 10.382], [5.848, 6.741, 12.706], [2.26, 1.358, 7.13], [3.602, 4.779, 7.399], [3.718, 9.927, 8.624], [7.624, 0.403, 12.705], [2.317, 4.683, 5.208], [7.366, 2.775, 10.089], [1.677, 3.354, 13.123], [7.567, 8.204, 8.455], [1.594, 2.268, 5.982], [10.159, 4.002, 5.37], [4.715, 6.122, 5.478], [6.066, 3.047, 6.284], [3.86, 6.355, 11.103], [5.239, 0.788, 10.046], [0.318, 7.854, 7.889], [0.245, 6.421, 8.663], [2.289, 10.312, 10.442], [8.157, 9.908, 6.355], [0.497, 2.672, 12.264], [4.162, 3.597, 8.342], [9.097, 1.059, 12.917], [5.017, 7.464, 11.444], [7.372, 3.883, 5.76], [3.384, 2.216, 7.943], [7.768, 0.681, 8.496], [3.17, 9.232, 7.247], [5.41, 7.195, 6.488], [3.946, 3.977, 9.892], [7.442, 5.495, 9.424], [0.02, 1.108, 12.151], [5.585, 6.609, 8.003], [2.811, 0.039, 6.354], [3.771, 0.038, 13.953], [9.612, 7.793, 6.769], [8.996, 4.578, 7.644], [4.389, 8.449, 6.556], [5.712, 3.369, 7.856], [1.552, 0.24, 15.43], [4.233, 0.04, 24.364], [6.018, 7.886, 15.501], [5.706, 0.041, 22.979], [2.404, 10.413, 20.368], [2.941, 8.798, 24.736], [8.226, 7.039, 22.784], [3.586, 8.178, 16.592], [4.178, 0.96, 19.878], [4.206, 1.873, 17.93], [8.229, 3.54, 22.785], [7.351, 8.838, 21.155], [4.233, 3.541, 24.366], [6.817, 5.293, 23.27], [1.838, 6.612, 19.248], [9.624, 7.119, 16.968], [5.7, 7.042, 22.976], [0.134, 1.79, 24.787], [0.134, 8.792, 24.789], [2.941, 3.741, 20.651], [1.618, 3.856, 19.116], [8.289, 3.535, 20.649], [7.124, 1.545, 21.026], [4.264, 5.445, 20.826], [2.98, 0.042, 22.778], [5.381, 8.789, 24.792], [1.803, 8.655, 21.24], [9.485, 3.54, 24.367], [4.011, 0.378, 16.581], [1.567, 5.295, 23.264], [1.904, 1.962, 20.993], [9.542, 6.953, 19.122], [9.682, 3.922, 19.149], [1.57, 1.793, 23.263], [0.449, 7.044, 22.974], [5.927, 5.134, 17.13], [6.82, 1.791, 23.272], [0.316, 0.06, 20.029], [9.708, 2.132, 21.0], [2.339, 9.876, 17.046], [8.059, 6.987, 20.61], [5.705, 3.542, 22.979], [6.916, 5.291, 21.133], [1.57, 8.793, 23.262], [0.454, 0.042, 22.973], [0.132, 5.292, 24.789], [5.379, 5.292, 24.792], [4.264, 6.614, 18.493], [8.89, 0.296, 20.67], [9.483, 7.041, 24.366], [8.231, 0.035, 22.786], [4.549, 8.928, 20.793], [7.709, 7.772, 17.211], [6.914, 3.803, 19.177], [5.868, 10.304, 19.983], [2.978, 3.543, 22.782], [9.488, 0.039, 24.365], [8.192, 5.293, 24.74], [8.194, 1.793, 24.741], [0.428, 2.097, 19.205], [2.938, 5.297, 24.735], [0.262, 2.904, 16.993], [0.533, 5.571, 17.324], [6.819, 8.791, 23.269], [2.974, 7.05, 22.78], [0.453, 3.543, 22.974], [2.942, 1.794, 24.735], [4.23, 7.043, 24.364], [5.382, 1.791, 24.792], [3.287, 7.433, 20.593], [4.272, 3.642, 19.063], [8.192, 8.79, 24.742], [7.812, 0.722, 17.425], [5.189, 2.538, 15.865], [2.753, 5.536, 16.238], [6.547, 0.016, 15.767], [2.105, 1.039, 18.354], [2.458, 6.902, 17.416], [2.807, 3.041, 16.638], [8.856, 9.861, 16.3], [6.405, 1.259, 13.388], [5.611, 5.1, 19.428], [7.731, 2.705, 16.391], [7.71, 4.762, 11.84], [0.957, 8.139, 16.938], [5.21, 0.969, 14.916], [9.114, 7.49, 15.04], [6.748, 4.735, 14.292], [1.591, 5.186, 21.19], [6.602, 6.782, 19.179], [1.418, 4.01, 16.323], [7.122, 4.316, 16.065], [2.508, 4.341, 12.154], [9.448, 5.398, 21.066], [7.747, 8.748, 15.217], [5.538, 9.176, 18.264], [7.79, 10.056, 19.128], [0.283, 5.397, 19.666], [9.145, 1.502, 18.609], [8.535, 5.264, 16.414], [6.059, 1.245, 18.289], [5.717, 7.639, 17.397]]}, "structure_after_r2SCAN": {"cell_angstrom": [10.5, 10.5, 30.0], "elements": "O Si Si Si O O O Si O O O Si Si O Si O Si Si Si O Si O O Si O O O Si Si O O O O O Si O O Si O O Si O O O O Si O O Si O O O O Si O Si O O O Si Si O O Si O O O O O O O O Hf O O Hf O O O O Hf O O Hf Hf O Hf O O O Hf O Hf O O O O O Hf O Hf O O O Hf O O Hf O O Hf Hf O O Hf O O O O Hf Hf O O O O Hf O Hf O O Hf O O O Hf O O O Hf O Hf O O Hf O O O O Nb O O O Nb O O O Nb O O O O Mo Mo O O Nb O O Nb O O O Nb", "tags": "11100011111001000110111001011001110001011000001100101011000001110010000121212211121221122211111221212111221211112122221122111122221211222222112111111111111111111111111111111", "positions_angstrom": [[2.623, 2.329, 13.66], [3.868, 4.805, 11.279], [6.771, 6.921, 9.049], [1.159, 3.825, 5.996], [6.919, 7.622, 6.012], [6.469, 1.469, 6.234], [9.715, 4.297, 9.936], [8.072, 4.283, 10.274], [7.739, 9.532, 13.303], [7.512, 0.317, 11.028], [4.394, 9.02, 11.272], [8.874, 3.632, 6.322], [10.361, 4.846, 8.497], [1.101, 4.239, 14.38], [3.841, 4.795, 5.8], [1.033, 4.197, 7.583], [7.846, 0.888, 6.911], [6.9, 1.199, 9.839], [3.962, 10.189, 10.18], [4.77, 3.497, 5.401], [6.421, 5.238, 12.687], [10.386, 0.655, 10.563], [1.179, 0.313, 12.83], [8.081, 8.376, 6.896], [1.217, 0.791, 8.233], [2.886, 9.144, 18.748], [1.856, 8.238, 7.414], [2.306, 0.729, 13.925], [0.859, 10.377, 9.525], [8.982, 2.022, 6.615], [10.392, 9.069, 8.866], [5.15, 4.363, 12.173], [6.232, 7.598, 10.368], [5.869, 6.796, 12.676], [2.26, 1.358, 7.13], [3.602, 4.779, 7.399], [3.718, 9.927, 8.624], [7.69, 0.493, 12.612], [2.317, 4.683, 5.208], [7.354, 2.804, 10.06], [1.686, 3.476, 13.029], [7.567, 8.204, 8.455], [1.594, 2.268, 5.982], [10.159, 4.002, 5.37], [4.715, 6.122, 5.478], [6.066, 3.047, 6.284], [3.914, 6.413, 11.018], [5.235, 0.825, 10.027], [0.318, 7.854, 7.889], [0.245, 6.421, 8.663], [2.295, 10.335, 10.434], [8.157, 9.908, 6.355], [0.539, 2.77, 12.148], [4.162, 3.597, 8.342], [9.132, 1.205, 12.838], [5.05, 7.52, 11.418], [7.372, 3.883, 5.76], [3.384, 2.216, 7.943], [7.768, 0.681, 8.496], [3.17, 9.232, 7.247], [5.41, 7.195, 6.488], [3.951, 3.985, 9.884], [7.43, 5.499, 9.397], [0.058, 1.208, 12.082], [5.585, 6.609, 8.003], [2.811, 0.039, 6.354], [3.844, 0.193, 13.817], [9.612, 7.793, 6.769], [8.996, 4.578, 7.644], [4.389, 8.449, 6.556], [5.712, 3.369, 7.856], [1.646, 0.382, 15.338], [4.397, 0.186, 24.162], [6.145, 7.998, 15.33], [5.87, 0.188, 22.777], [2.554, 10.552, 20.191], [3.105, 8.944, 24.534], [8.39, 7.186, 22.583], [3.71, 8.278, 16.397], [4.339, 1.059, 19.707], [4.358, 1.98, 17.773], [8.393, 3.687, 22.584], [7.494, 8.976, 20.962], [4.398, 3.687, 24.165], [6.982, 5.44, 23.068], [1.984, 6.761, 19.067], [9.777, 7.265, 16.786], [5.865, 7.188, 22.775], [0.298, 1.937, 24.585], [0.298, 8.938, 24.587], [3.081, 3.88, 20.451], [1.769, 4.003, 18.904], [8.45, 3.653, 20.454], [7.294, 1.684, 20.828], [4.414, 5.568, 20.641], [3.144, 0.188, 22.576], [5.545, 8.936, 24.59], [1.957, 8.792, 21.044], [9.65, 3.687, 24.165], [4.161, 0.467, 16.429], [1.731, 5.442, 23.063], [2.068, 2.104, 20.792], [9.697, 7.1, 18.935], [9.823, 4.06, 18.964], [1.735, 1.939, 23.062], [0.614, 7.19, 22.772], [6.094, 5.272, 17.016], [6.985, 1.937, 23.07], [0.475, 0.19, 19.817], [9.884, 2.272, 20.819], [2.482, 9.969, 16.898], [8.212, 7.131, 20.407], [5.87, 3.688, 22.778], [7.074, 5.426, 20.932], [1.734, 8.94, 23.06], [0.619, 0.189, 22.771], [0.296, 5.439, 24.588], [5.543, 5.438, 24.591], [4.402, 6.728, 18.312], [9.058, 0.437, 20.482], [9.647, 7.188, 24.164], [8.396, 0.181, 22.584], [4.726, 9.029, 20.615], [7.841, 7.863, 17.038], [7.045, 3.896, 19.007], [6.038, 10.409, 19.802], [3.142, 3.69, 22.581], [9.652, 0.185, 24.164], [8.356, 5.44, 24.538], [8.358, 1.94, 24.539], [0.578, 2.225, 18.997], [3.102, 5.443, 24.534], [0.39, 2.998, 16.864], [0.677, 5.705, 17.164], [6.983, 8.938, 23.068], [3.138, 7.197, 22.578], [0.617, 3.69, 22.772], [3.106, 1.94, 24.533], [4.394, 7.189, 24.163], [5.546, 1.937, 24.59], [3.444, 7.57, 20.406], [4.422, 3.749, 18.883], [8.356, 8.937, 24.541], [7.968, 0.825, 17.263], [5.337, 2.65, 15.75], [2.908, 5.585, 16.113], [6.692, 0.122, 15.611], [2.275, 1.161, 18.183], [2.604, 6.992, 17.241], [2.921, 3.105, 16.443], [9.01, 9.928, 16.18], [6.474, 1.359, 13.261], [5.768, 5.218, 19.258], [7.897, 2.808, 16.256], [7.72, 4.801, 11.801], [1.112, 8.263, 16.768], [5.314, 1.076, 14.805], [9.264, 7.598, 14.862], [6.813, 4.811, 14.221], [1.735, 5.322, 20.985], [6.747, 6.902, 19.009], [1.546, 4.103, 16.187], [7.276, 4.416, 15.958], [2.509, 4.483, 12.084], [9.6, 5.55, 20.879], [7.885, 8.842, 15.078], [5.688, 9.273, 18.078], [7.962, 10.156, 18.942], [0.423, 5.536, 19.472], [9.264, 1.64, 18.474], [8.687, 5.379, 16.245], [6.209, 1.332, 18.12], [5.849, 7.737, 17.22]]}, "run_times": ["melt and quench of 2 cells with the learned potential PET-MAD, 64 runs (173 atoms): 2,499 to 8,274 s each on 4 vCPUs (AMD EPYC, Intel Xeon).", "r²SCAN relaxation, 127 runs (173 atoms): 129 to 1,338 s each on 16 vCPUs (AMD EPYC, Intel Xeon).", "HSE06 single point, 4 runs (173 atoms): 445 to 1,099 s each on 16 vCPUs (AMD EPYC, Intel Xeon)."]}